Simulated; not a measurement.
{"material": "amorphous SiO₂/largely crystalline HfO₂ with an oxide layer of 75% Dy and 25% Tl", "family": "dipole layers between amorphous silica and largely crystalline hafnia", "design": {"dopant": "Tl", "codopant": "Dy", "share": 75}, "added_cations_1e14_per_cm2": {"Dy": 5.44, "Tl": 1.81}, "method": "Learned potentials made this structure. NEP89 quenched the two films, and PET-MAD relaxed them, and then, with every mass set to 25 u, melted the middle of the stack at 5000 K, held it at 3200 K for 4.5 ps, cooled it to 1400 K in 9 ps and then to 100 K, and relaxed it. r²SCAN in our DFT code at 500 eV (PAW, Γ point, dipole correction) then relaxed it for up to 12 steps, towards 0.12 eV/Å. Atoms tagged 0 stayed where the potentials put them, and those tagged 2 moved as one body. The undoped stacks' and crystalline oxides' values were calculated beforehand in our DFT code, with the same PAW files. A threshold shift is the vacuum step of a blank, which is the same stack with a layer of HfO₂, less this stack's. The learned potential is poor for open 4f shells, so it melted Y in place of Dy, and only the DFT relaxation tells the two apart. There Dy is trivalent, with its 4f electrons held in the core, so their levels are left out of the gap.", "check_against_measurements": "This method missed its check: for six elements, differences between mean shifts were 0.32 V off, where 0.25 was allowed and predicting no change gives 0.44. That supports a large change's direction, and not its size. The other quantities are unchecked. Measured with Dy alone, in other stacks: about −0.25 V from a 1 nm cap, of which an unknown share reached the interface (Van Elshocht et al., Journal of Vacuum Science and Technology B 27, 209, 2009). No measured shift was compared for Tl.", "limits": "There is no silicon channel, gate metal or fixed charge, and the layer was put at the interface by hand. The potentials have no explicit long-range electrostatics. PET-MAD's energies favour large dipoles more than r²SCAN's do, so it probably exaggerates differences between layers. The slab's free faces can set its gap. The melt's height is fixed by an assumed volume for each oxide, which the added thickness mostly repeats.", "note": "This is one small glass. Its step scatters from glass to glass by 0.6 to 1.2 V, depending on the layer, so only the mean of many is a prediction. A state's shares are as our DFT code divides it among the atoms, and another division would give other shares.", "caution": "Some of these results are doubtful; see the notes after them.", "zero_of_the_shifts": "The blank only adds HfO₂ to HfO₂, which should shift nothing, yet its vacuum step lies 0.26 ± 0.05 V from that of the stack with no layer, for an unknown cause. So the zero of these shifts is unsure by about that much, and those from the blank were mostly more negative than the measured ones.", "threshold_shift_of_all_cells_V": {"mean": -0.504, "standard_error": 0.078, "cells": 124, "mean_from_the_stack_with_no_layer": -0.222}, "r2SCAN": {"vacuum_step_hafnia_less_silica_eV": -1.148, "slab_gap_eV": 3.741, "highest_filled_state_shares": {"O": 0.76, "Si": 0.0, "Hf": 0.02, "Dy": 0.04, "Tl": 0.18}, "lowest_empty_state_shares": {"O": 0.42, "Si": 0.0, "Hf": 0.52, "Dy": 0.04, "Tl": 0.03}, "threshold_shift_V": -0.555, "largest_force_left_eV_per_angstrom": 0.113, "dopants": {"Dy": {"effective_coordination_number": 4.78, "oxygen_bond_angstrom": 2.247, "share_of_its_oxygens_on_Si": 0.39, "share_of_its_oxygens_on_Hf": 0.68}, "Tl": {"effective_coordination_number": 4.79, "oxygen_bond_angstrom": 2.762, "share_of_its_oxygens_on_Si": 0.45, "share_of_its_oxygens_on_Hf": 0.55}}, "Si_O_Si_bridges": 42, "oxygens_on_one_Si": 12, "O_O_bonds": 0}, "structure_from_the_learned_potentials": {"cell_angstrom": [10.5, 10.5, 29.0], "elements": "O O O O O Si Si Si Si O Si Si O O O O O O O O Si Si O O Si Si O O O O Si O O Si Si O O Si O O Si Si Si Si O Si O O O O O O Si Si O O O Si O O O O O Si O O O O O Si O O Hf O Hf Hf Hf Hf O O O O O O O O O O O Hf O O O O O O O O O O O O O O Hf Hf Hf O O O O O Hf Hf Hf O O O O O Hf Hf Hf Hf Hf Hf O Hf O Hf Hf O O O O O Hf Hf O O Hf O O O Dy O O O Dy O O O O Dy Tl Dy Dy O O Tl Dy O", "tags": "011010011110010011100101011000111100001111111011100001110000000000111001221111211121211221222121121212211212212121211212122122221122111121222112111111111111111111", "positions_angstrom": [[1.5, 6.109, 8.553], [10.067, 5.14, 12.348], [5.053, 6.897, 13.903], [9.453, 1.032, 5.226], [0.753, 0.232, 11.256], [4.208, 8.184, 6.231], [9.647, 2.476, 6.021], [8.158, 9.868, 12.679], [2.011, 1.352, 16.332], [4.506, 9.263, 13.094], [7.129, 4.019, 9.499], [3.072, 6.487, 8.42], [7.533, 4.379, 7.922], [7.055, 8.72, 13.076], [8.498, 3.562, 5.608], [2.8, 2.696, 7.545], [2.178, 1.679, 9.756], [0.205, 3.145, 10.643], [3.209, 4.959, 14.592], [9.347, 2.106, 7.584], [7.524, 4.675, 6.336], [9.887, 4.568, 10.844], [7.769, 8.031, 7.665], [4.3, 5.174, 12.109], [6.704, 9.218, 7.695], [0.18, 6.961, 8.916], [3.447, 9.428, 10.422], [3.265, 4.152, 5.461], [8.193, 6.123, 5.952], [9.105, 8.671, 5.425], [1.239, 1.885, 11.031], [5.642, 7.304, 11.426], [9.31, 0.257, 9.668], [6.556, 1.636, 11.188], [9.963, 10.041, 5.738], [0.976, 9.902, 5.218], [5.645, 8.907, 6.51], [2.952, 1.328, 8.41], [5.332, 0.599, 11.024], [2.981, 2.546, 15.792], [5.574, 8.094, 12.863], [3.743, 5.966, 13.441], [10.161, 9.709, 10.553], [4.918, 5.97, 10.821], [9.95, 5.835, 9.815], [2.338, 2.895, 5.989], [7.718, 0.602, 11.722], [3.692, 6.491, 9.91], [5.936, 5.022, 9.976], [3.351, 7.867, 7.584], [0.69, 3.065, 5.856], [9.98, 10.101, 7.36], [4.397, 5.188, 6.099], [4.743, 10.142, 9.83], [5.879, 9.186, 9.118], [2.013, 2.213, 12.373], [5.934, 4.643, 5.896], [2.359, 10.478, 5.833], [3.961, 5.355, 7.667], [3.424, 9.337, 5.411], [2.252, 0.192, 7.465], [2.692, 1.472, 5.239], [4.458, 0.77, 8.674], [8.807, 7.499, 6.558], [10.143, 7.243, 7.421], [4.354, 6.725, 5.484], [0.288, 8.385, 9.781], [8.291, 4.212, 10.676], [6.814, 2.427, 9.741], [9.003, 0.622, 8.141], [7.481, 0.161, 7.712], [9.746, 10.447, 16.538], [4.027, 5.024, 23.353], [5.177, 3.273, 23.778], [0.109, 8.585, 19.578], [3.851, 4.294, 16.596], [8.369, 5.349, 19.622], [0.603, 9.178, 16.08], [10.427, 3.283, 23.782], [3.98, 0.446, 19.147], [4.088, 5.585, 18.209], [1.382, 3.325, 20.107], [2.735, 3.281, 23.729], [7.369, 2.362, 15.053], [5.498, 5.024, 21.964], [7.301, 1.768, 18.015], [5.227, 8.413, 18.615], [5.497, 8.526, 21.961], [10.424, 10.282, 23.777], [5.465, 1.912, 19.143], [7.982, 10.28, 23.727], [8.024, 8.53, 21.77], [5.498, 1.528, 21.959], [9.699, 2.672, 13.68], [2.732, 10.278, 23.724], [9.257, 10.088, 19.474], [9.937, 7.454, 15.763], [2.776, 1.533, 21.769], [9.27, 3.198, 19.637], [2.775, 8.532, 21.765], [10.117, 5.314, 18.302], [5.174, 10.277, 23.774], [5.172, 6.775, 23.777], [8.071, 5.064, 15.102], [9.499, 5.578, 16.344], [1.363, 10.283, 22.251], [2.437, 1.525, 19.704], [8.026, 5.029, 21.772], [10.423, 6.779, 23.778], [6.644, 0.173, 20.095], [7.981, 6.783, 23.727], [9.13, 7.298, 19.412], [6.616, 3.277, 22.252], [8.331, 1.395, 19.699], [1.366, 3.283, 22.253], [3.854, 3.074, 19.688], [6.82, 6.561, 20.184], [8.027, 1.532, 21.771], [5.144, 2.859, 17.378], [7.984, 3.28, 23.729], [9.217, 1.449, 15.248], [4.025, 8.526, 23.35], [9.275, 8.53, 23.355], [7.011, 3.522, 16.655], [6.612, 6.776, 22.253], [9.278, 5.029, 23.356], [2.731, 6.782, 23.72], [4.03, 1.526, 23.353], [0.792, 1.62, 15.295], [0.212, 3.422, 18.247], [6.614, 10.278, 22.252], [0.247, 8.532, 21.965], [7.629, 5.115, 17.792], [6.714, 3.097, 20.182], [1.732, 6.836, 20.075], [2.392, 10.311, 16.252], [9.279, 1.532, 23.356], [2.787, 4.973, 19.53], [0.248, 1.535, 21.966], [2.776, 5.026, 21.767], [1.361, 6.78, 22.249], [0.459, 5.144, 15.074], [1.991, 4.342, 17.762], [0.247, 5.031, 21.963], [3.331, 8.705, 19.279], [1.213, 8.533, 17.957], [1.505, 10.193, 20.157], [8.74, 10.425, 14.039], [1.318, 3.355, 14.073], [9.299, 9.054, 11.776], [9.408, 3.196, 16.699], [1.472, 1.694, 17.877], [2.496, 6.93, 12.945], [7.178, 8.574, 19.441], [5.059, 1.305, 14.154], [7.997, 3.839, 13.312], [0.343, 6.848, 13.715], [6.354, 2.731, 12.337], [1.055, 8.89, 14.091], [6.198, 7.079, 16.433], [2.548, 9.227, 12.382], [5.606, 4.745, 15.838]]}, "structure_after_r2SCAN": {"cell_angstrom": [10.5, 10.5, 29.0], "elements": "O O O O O Si Si Si Si O Si Si O O O O O O O O Si Si O O Si Si O O O O Si O O Si Si O O Si O O Si Si Si Si O Si O O O O O O Si Si O O O Si O O O O O Si O O O O O Si O O Hf O Hf Hf Hf Hf O O O O O O O O O O O Hf O O O O O O O O O O O O O O Hf Hf Hf O O O O O Hf Hf Hf O O O O O Hf Hf Hf Hf Hf Hf O Hf O Hf Hf O O O O O Hf Hf O O Hf O O O Dy O O O Dy O O O O Dy Tl Dy Dy O O Tl Dy O", "tags": "011010011110010011100101011000111100001111111011100001110000000000111001221111211121211221222121121212211212212121211212122122221122111121222112111111111111111111", "positions_angstrom": [[1.5, 6.109, 8.553], [10.044, 5.146, 12.293], [5.078, 6.891, 13.848], [9.453, 1.032, 5.226], [0.769, 0.256, 11.256], [4.208, 8.184, 6.231], [9.647, 2.476, 6.021], [8.183, 9.835, 12.644], [2.154, 1.32, 16.214], [4.569, 9.243, 13.014], [7.131, 3.983, 9.478], [3.072, 6.487, 8.42], [7.533, 4.379, 7.922], [7.113, 8.658, 13.035], [8.498, 3.562, 5.608], [2.8, 2.696, 7.545], [2.171, 1.666, 9.742], [0.227, 3.16, 10.61], [3.279, 4.954, 14.538], [9.347, 2.106, 7.584], [7.524, 4.675, 6.336], [9.892, 4.576, 10.791], [7.769, 8.031, 7.665], [4.31, 5.15, 12.065], [6.704, 9.218, 7.695], [0.191, 6.978, 8.908], [3.45, 9.41, 10.365], [3.265, 4.152, 5.461], [8.193, 6.123, 5.952], [9.105, 8.671, 5.425], [1.257, 1.903, 11.023], [5.7, 7.252, 11.381], [9.33, 0.265, 9.663], [6.568, 1.612, 11.163], [9.963, 10.041, 5.738], [0.976, 9.902, 5.218], [5.645, 8.907, 6.51], [2.952, 1.328, 8.41], [5.318, 0.607, 11.006], [3.099, 2.534, 15.669], [5.623, 8.062, 12.805], [3.778, 5.965, 13.386], [10.196, 9.726, 10.542], [4.937, 5.938, 10.782], [9.939, 5.852, 9.782], [2.338, 2.895, 5.989], [7.706, 0.542, 11.676], [3.704, 6.485, 9.9], [5.93, 4.972, 9.942], [3.351, 7.867, 7.584], [0.69, 3.065, 5.856], [9.98, 10.101, 7.36], [4.397, 5.188, 6.099], [4.748, 10.138, 9.815], [5.893, 9.186, 9.12], [2.087, 2.25, 12.322], [5.934, 4.643, 5.896], [2.359, 10.478, 5.833], [3.961, 5.355, 7.667], [3.424, 9.337, 5.411], [2.252, 0.192, 7.465], [2.692, 1.472, 5.239], [4.458, 0.77, 8.674], [8.807, 7.499, 6.558], [10.143, 7.243, 7.421], [4.354, 6.725, 5.484], [0.324, 8.4, 9.768], [8.31, 4.185, 10.624], [6.838, 2.39, 9.711], [9.003, 0.622, 8.141], [7.481, 0.161, 7.712], [9.871, 10.433, 16.466], [4.254, 5.071, 23.198], [5.404, 3.32, 23.623], [0.304, 8.618, 19.463], [3.996, 4.302, 16.471], [8.571, 5.385, 19.486], [0.722, 9.177, 15.976], [10.654, 3.33, 23.627], [4.173, 0.49, 18.967], [4.254, 5.642, 18.056], [1.591, 3.366, 19.955], [2.962, 3.328, 23.574], [7.512, 2.382, 14.947], [5.724, 5.071, 21.809], [7.5, 1.823, 17.856], [5.424, 8.48, 18.487], [5.723, 8.573, 21.807], [10.65, 10.329, 23.622], [5.662, 1.951, 18.974], [8.208, 10.327, 23.573], [8.25, 8.577, 21.615], [5.725, 1.574, 21.804], [9.83, 2.64, 13.599], [2.959, 10.324, 23.57], [9.457, 10.126, 19.356], [10.032, 7.476, 15.66], [3.003, 1.58, 21.615], [9.477, 3.216, 19.513], [3.001, 8.578, 21.61], [10.321, 5.336, 18.181], [5.401, 10.323, 23.62], [5.399, 6.821, 23.622], [8.206, 5.04, 15.016], [9.632, 5.604, 16.248], [1.589, 10.33, 22.097], [2.646, 1.567, 19.554], [8.252, 5.076, 21.618], [10.65, 6.826, 23.623], [6.845, 0.22, 19.941], [8.207, 6.83, 23.573], [9.334, 7.329, 19.266], [6.842, 3.324, 22.098], [8.524, 1.428, 19.545], [1.592, 3.33, 22.099], [4.058, 3.115, 19.515], [7.032, 6.61, 20.035], [8.254, 1.579, 21.616], [5.308, 2.871, 17.201], [8.211, 3.327, 23.574], [9.338, 1.434, 15.169], [4.252, 8.572, 23.196], [9.502, 8.576, 23.201], [7.157, 3.591, 16.505], [6.838, 6.823, 22.098], [9.505, 5.076, 23.202], [2.958, 6.828, 23.566], [4.257, 1.573, 23.198], [0.928, 1.538, 15.172], [0.396, 3.449, 18.118], [6.84, 10.325, 22.097], [0.473, 8.578, 21.811], [7.825, 5.152, 17.664], [6.918, 3.129, 20.022], [1.94, 6.884, 19.932], [2.555, 10.284, 16.152], [9.506, 1.579, 23.202], [2.971, 5.025, 19.377], [0.475, 1.582, 21.811], [3.003, 5.073, 21.613], [1.587, 6.827, 22.094], [0.56, 5.191, 14.936], [2.174, 4.362, 17.612], [0.473, 5.077, 21.809], [3.496, 8.754, 19.086], [1.37, 8.532, 17.825], [1.721, 10.242, 20.003], [8.766, 10.416, 13.992], [1.432, 3.347, 14.049], [9.339, 9.044, 11.748], [9.617, 3.208, 16.564], [1.629, 1.705, 17.746], [2.53, 6.928, 12.895], [7.39, 8.62, 19.283], [5.208, 1.242, 14.156], [8.112, 3.812, 13.231], [0.355, 6.868, 13.6], [6.415, 2.717, 12.302], [1.102, 8.906, 13.992], [6.347, 7.134, 16.324], [2.599, 9.218, 12.344], [5.741, 4.805, 15.713]]}, "notes_on_the_results": {"known_limit": "Where our DFT code holds a lanthanide's 4f shell in the core, it uses pslibrary's PAW files with an added f projector. That projector was set by agreement with VASP, so a repeat in VASP isn't wholly independent. "}, "run_times": ["melt and quench of 2 cells with the learned potential PET-MAD, 64 runs (162 atoms): 2,609 to 7,715 s each on 4 vCPUs (AMD EPYC, Intel Xeon).", "r²SCAN relaxation in our DFT code, 124 runs (162 atoms): 99 to 851 s each on 16 vCPUs (AMD EPYC, Intel Xeon).", "HSE06 single point in our DFT code, 4 runs (162 atoms): 441 to 795 s each on 16 vCPUs (AMD EPYC, Intel Xeon)."]}